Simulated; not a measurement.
{"material": "amorphous SiO₂/largely crystalline HfO₂ with an oxide layer of 75% Sr and 25% Ga", "family": "dipole layers between amorphous silica and largely crystalline hafnia", "design": {"dopant": "Sr", "codopant": "Ga", "share": 25}, "added_cations_1e14_per_cm2": {"Ga": 1.81, "Sr": 5.44}, "method": "Learned potentials made this structure. NEP89 quenched the two films, and PET-MAD relaxed them, and then, with every mass set to 25 u, melted the middle of the stack at 5000 K, held it at 3200 K for 4.5 ps, cooled it to 1400 K in 9 ps and then to 100 K, and relaxed it. r²SCAN at 500 eV (PAW, Γ point, dipole correction) then relaxed it for up to 12 steps, towards 0.12 eV/Å. Atoms tagged 0 stayed where the potentials put them, and those tagged 2 moved as one body. The undoped stacks' and crystalline oxides' values were calculated beforehand in the DFT code, with the same PAW files. A threshold shift is the vacuum step of a blank, which is the same stack with a layer of HfO₂, less this stack's.", "check_against_measurements": "This method missed its check: for six elements, differences between mean shifts were 0.32 V off, where 0.25 was allowed and predicting no change gives 0.44. That supports a large change's direction, and not its size. The other quantities are unchecked. No measured shift was compared for Ga. Measured with Sr alone, in other stacks: the most negative of five caps of unknown dose (Kirsch et al., Applied Physics Letters, 2008), whose shifts were 0.25 to 0.6 V in size (Sivasubramani et al., VLSI Symposium 2007).", "limits": "There is no silicon channel, gate metal or fixed charge, and the layer was put at the interface by hand. The potentials have no explicit long-range electrostatics. PET-MAD's energies favour large dipoles more than r²SCAN's do, so it probably exaggerates differences between layers. The slab's free faces can set its gap. The melt's height is fixed by an assumed volume for each oxide, which the added thickness mostly repeats.", "note": "This is one small glass. Its step scatters from glass to glass by 0.6 to 1.2 V, depending on the layer, so only the mean of many is a prediction. A state's shares are as the DFT code divides it among the atoms, and another division would give other shares.", "zero_of_the_shifts": "The blank only adds HfO₂ to HfO₂, which should shift nothing, yet its vacuum step lies 0.26 ± 0.05 V from that of the stack with no layer, for an unknown cause. So the zero of these shifts is unsure by about that much, and those from the blank were mostly more negative than the measured ones.", "threshold_shift_of_all_cells_V": {"mean": -0.777, "standard_error": 0.074, "cells": 128, "mean_from_the_stack_with_no_layer": -0.512}, "r2SCAN": {"vacuum_step_hafnia_less_silica_eV": -0.895, "slab_gap_eV": 4.168, "highest_filled_state_shares": {"O": 0.94, "Si": 0.01, "Hf": 0.0, "Ga": 0.03, "Sr": 0.02}, "lowest_empty_state_shares": {"O": 0.45, "Si": 0.01, "Hf": 0.53, "Ga": 0.0, "Sr": 0.01}, "threshold_shift_V": -0.966, "largest_force_left_eV_per_angstrom": 0.556, "dopants": {"Ga": {"effective_coordination_number": 3.94, "oxygen_bond_angstrom": 1.852, "share_of_its_oxygens_on_Si": 0.75, "share_of_its_oxygens_on_Hf": 0.12}, "Sr": {"effective_coordination_number": 5.67, "oxygen_bond_angstrom": 2.557, "share_of_its_oxygens_on_Si": 0.57, "share_of_its_oxygens_on_Hf": 0.57}}, "Si_O_Si_bridges": 37, "oxygens_on_one_Si": 23, "O_O_bonds": 0}, "structure_from_the_learned_potentials": {"cell_angstrom": [10.5, 10.5, 29.0], "elements": "O O O O Si O Si O O O O O Si O O Si Si Si O Si Si O O O Si O Si O O Si O O O Si O O O O O Si Si O O Si O O O O O Si Si O O O O O O Si Si O Si O O O Si Si O O Si O O Si O Hf Hf O O O O O O O O O O O O Hf O O Hf Hf O O O Hf Hf O O Hf O Hf Hf O Hf Hf Hf Hf O O Hf O Hf O O O O O O O O O O Hf O O O O Hf Hf Hf Hf O O O O Hf O Hf O O Hf O O Ga Sr O O O Sr O Sr O Ga O Sr Sr Sr O O O", "tags": "01001111001000010100011011110001001000001110110010001011111100011010110121211222221112211222122211121112112111222212111121112122211212222221211111111111111111111", "positions_angstrom": [[7.958, 3.794, 7.82], [6.248, 8.538, 10.166], [5.118, 6.359, 5.52], [9.864, 5.05, 6.269], [2.906, 9.622, 9.797], [2.143, 0.421, 10.4], [4.633, 3.114, 10.411], [2.061, 3.873, 15.313], [9.252, 0.925, 7.971], [0.346, 1.408, 5.838], [7.26, 2.231, 12.16], [6.62, 9.999, 7.834], [1.799, 3.466, 8.782], [5.679, 4.941, 7.609], [5.818, 0.955, 5.661], [1.82, 7.238, 11.206], [1.825, 1.175, 6.516], [4.858, 10.12, 15.966], [1.164, 7.209, 6.727], [4.845, 2.131, 6.212], [5.746, 4.946, 5.976], [6.129, 3.743, 9.849], [6.14, 0.574, 16.246], [1.703, 10.051, 6.521], [0.8, 0.439, 11.377], [7.307, 8.042, 12.628], [0.991, 4.117, 18.669], [5.882, 0.022, 12.401], [5.318, 7.782, 7.849], [0.31, 5.913, 7.301], [3.46, 8.271, 6.175], [5.101, 1.583, 10.584], [8.858, 8.914, 9.0], [5.643, 9.071, 8.783], [2.815, 8.578, 11.076], [2.117, 8.838, 8.6], [7.311, 4.863, 5.511], [4.976, 3.59, 5.46], [1.847, 2.175, 7.804], [2.095, 8.552, 7.002], [9.495, 7.525, 9.582], [2.055, 8.962, 17.433], [7.512, 0.53, 10.13], [9.296, 1.217, 6.342], [1.309, 7.021, 12.754], [3.366, 3.459, 9.418], [4.357, 10.012, 9.101], [9.771, 6.56, 8.326], [8.31, 6.88, 10.542], [6.4, 3.652, 8.293], [5.002, 7.804, 6.249], [8.697, 2.614, 5.766], [0.405, 7.532, 10.408], [8.28, 0.032, 5.792], [10.064, 0.287, 10.352], [1.177, 0.972, 16.333], [5.921, 6.184, 11.395], [8.854, 0.056, 9.323], [0.819, 3.486, 11.728], [4.598, 3.794, 11.848], [6.719, 10.214, 6.196], [3.318, 1.574, 5.938], [5.481, 2.404, 7.722], [3.615, 0.51, 15.43], [0.963, 9.896, 16.611], [8.514, 4.124, 6.323], [0.852, 3.385, 10.093], [6.064, 8.851, 5.572], [6.492, 1.083, 11.334], [10.1, 4.375, 12.304], [1.253, 4.799, 8.033], [6.863, 7.458, 11.191], [6.205, 2.537, 21.717], [9.252, 9.759, 19.363], [7.67, 2.535, 23.109], [9.788, 5.788, 14.748], [7.449, 4.35, 19.369], [0.952, 6.038, 21.72], [0.952, 9.542, 21.716], [0.955, 2.541, 21.726], [8.928, 9.551, 21.519], [3.716, 7.791, 23.476], [10.357, 4.188, 19.929], [2.017, 4.11, 12.601], [4.872, 4.305, 19.828], [6.522, 4.283, 23.539], [3.679, 9.552, 21.52], [2.876, 2.274, 16.278], [7.403, 9.6, 18.831], [3.714, 4.289, 23.486], [5.092, 7.786, 22.01], [7.675, 6.034, 23.108], [2.223, 7.584, 19.499], [1.277, 7.79, 23.529], [8.93, 2.538, 21.527], [5.086, 0.788, 22.009], [3.224, 2.238, 19.537], [4.322, 5.901, 13.829], [4.616, 9.644, 17.559], [10.336, 0.791, 22.011], [9.817, 1.066, 19.788], [5.864, 3.924, 18.05], [3.377, 9.243, 19.263], [6.528, 7.786, 23.535], [3.422, 5.883, 19.403], [6.109, 0.518, 18.297], [7.675, 9.539, 23.105], [1.052, 5.322, 13.956], [2.369, 0.477, 19.469], [4.778, 7.685, 19.829], [2.424, 6.038, 23.105], [6.202, 9.537, 21.72], [2.423, 2.539, 23.114], [8.962, 4.29, 23.483], [1.9, 2.861, 17.992], [1.271, 0.788, 23.538], [2.114, 6.46, 15.267], [4.564, 3.404, 15.699], [4.934, 0.716, 19.909], [7.029, 4.919, 16.775], [8.962, 0.787, 23.484], [10.179, 9.488, 17.61], [2.302, 4.172, 19.859], [8.953, 4.736, 16.269], [6.519, 0.788, 23.535], [7.24, 2.157, 18.23], [3.713, 0.791, 23.482], [1.274, 4.292, 23.54], [10.34, 7.791, 22.007], [8.824, 2.94, 19.358], [0.59, 7.415, 18.102], [10.338, 4.287, 22.015], [10.04, 7.92, 19.794], [8.929, 6.04, 21.523], [8.967, 7.792, 23.476], [3.682, 6.036, 21.523], [2.424, 9.542, 23.104], [3.68, 2.543, 21.528], [5.087, 4.284, 22.014], [9.452, 6.484, 17.521], [6.203, 6.034, 21.724], [3.7, 5.258, 15.569], [4.349, 5.489, 17.569], [0.661, 9.199, 15.21], [6.671, 9.471, 13.658], [9.632, 8.239, 13.65], [5.219, 9.019, 14.832], [4.443, 2.228, 17.904], [8.202, 10.163, 14.277], [9.975, 1.218, 14.376], [1.506, 5.579, 18.078], [2.696, 8.75, 13.943], [2.857, 6.064, 10.874], [4.234, 5.557, 12.033], [10.021, 3.654, 17.713], [6.49, 2.284, 14.517], [7.803, 4.44, 11.616], [7.71, 6.675, 19.344], [0.751, 9.897, 12.575], [8.652, 3.154, 15.133], [0.655, 1.893, 12.147]]}, "structure_after_r2SCAN": {"cell_angstrom": [10.5, 10.5, 29.0], "elements": "O O O O Si O Si O O O O O Si O O Si Si Si O Si Si O O O Si O Si O O Si O O O Si O O O O O Si Si O O Si O O O O O Si Si O O O O O O Si Si O Si O O O Si Si O O Si O O Si O Hf Hf O O O O O O O O O O O O Hf O O Hf Hf O O O Hf Hf O O Hf O Hf Hf O Hf Hf Hf Hf O O Hf O Hf O O O O O O O O O O Hf O O O O Hf Hf Hf Hf O O O O Hf O Hf O O Hf O O Ga Sr O O O Sr O Sr O Ga O Sr Sr Sr O O O", "tags": "01001111001000010100011011110001001000001110110010001011111100011010110121211222221112211222122211121112112111222212111121112122211212222221211111111111111111111", "positions_angstrom": [[7.958, 3.794, 7.82], [6.258, 8.556, 10.156], [5.118, 6.359, 5.52], [9.864, 5.05, 6.269], [2.916, 9.626, 9.777], [2.134, 0.426, 10.324], [4.647, 3.16, 10.393], [1.699, 4.031, 15.019], [9.252, 0.925, 7.971], [0.346, 1.408, 5.838], [7.311, 2.196, 12.112], [6.62, 9.999, 7.834], [1.799, 3.466, 8.782], [5.679, 4.941, 7.609], [5.818, 0.955, 5.661], [1.797, 7.274, 11.065], [1.825, 1.175, 6.516], [4.557, 10.342, 15.652], [1.164, 7.209, 6.727], [4.845, 2.131, 6.212], [5.746, 4.946, 5.976], [6.116, 3.78, 9.85], [5.828, 0.816, 15.892], [1.703, 10.051, 6.521], [0.828, 0.415, 11.334], [7.124, 8.006, 12.633], [0.534, 4.376, 18.255], [5.808, 0.072, 12.312], [5.318, 7.782, 7.849], [0.31, 5.913, 7.301], [3.46, 8.271, 6.175], [5.101, 1.631, 10.565], [8.858, 8.914, 9.0], [5.643, 9.071, 8.783], [2.826, 8.593, 11.054], [2.117, 8.838, 8.6], [7.311, 4.863, 5.511], [4.976, 3.59, 5.46], [1.847, 2.175, 7.804], [2.095, 8.552, 7.002], [9.464, 7.524, 9.567], [1.702, 9.425, 17.184], [7.492, 0.511, 10.074], [9.296, 1.217, 6.342], [1.203, 7.015, 12.557], [3.347, 3.482, 9.442], [4.357, 10.012, 9.101], [9.771, 6.56, 8.326], [8.315, 6.92, 10.601], [6.4, 3.652, 8.293], [5.002, 7.804, 6.249], [8.697, 2.614, 5.766], [0.397, 7.63, 10.298], [8.28, 0.032, 5.792], [10.024, 0.35, 10.378], [0.757, 1.15, 15.695], [5.845, 6.167, 11.291], [8.857, 0.055, 9.31], [0.813, 3.413, 11.667], [4.566, 3.827, 11.863], [6.719, 10.214, 6.196], [3.318, 1.574, 5.938], [5.481, 2.404, 7.722], [3.347, 0.732, 15.038], [0.557, 10.144, 16.242], [8.514, 4.124, 6.323], [0.787, 3.34, 10.042], [6.064, 8.851, 5.572], [6.505, 1.09, 11.258], [9.993, 4.031, 12.393], [1.253, 4.799, 8.033], [6.798, 7.435, 11.168], [5.75, 2.811, 21.329], [8.828, 10.015, 18.986], [7.214, 2.808, 22.722], [9.428, 5.922, 14.306], [7.004, 4.579, 19.106], [0.497, 6.311, 21.332], [0.497, 9.816, 21.329], [0.5, 2.814, 21.339], [8.472, 9.824, 21.132], [3.261, 8.065, 23.088], [9.908, 4.418, 19.508], [1.939, 4.314, 12.361], [4.402, 4.544, 19.469], [6.067, 4.557, 23.151], [3.224, 9.825, 21.133], [2.458, 2.433, 15.939], [6.978, 9.863, 18.469], [3.259, 4.563, 23.099], [4.637, 8.059, 21.623], [7.219, 6.308, 22.721], [1.771, 7.86, 19.065], [0.822, 8.064, 23.141], [8.475, 2.812, 21.14], [4.631, 1.061, 21.621], [2.768, 2.527, 19.168], [4.083, 6.191, 13.608], [4.251, 9.923, 17.231], [9.881, 1.064, 21.624], [9.363, 1.332, 19.422], [5.458, 4.183, 17.764], [2.94, 9.541, 18.917], [6.072, 8.059, 23.147], [2.946, 6.176, 19.039], [5.71, 0.786, 17.955], [7.219, 9.813, 22.718], [0.779, 5.397, 13.734], [1.925, 0.781, 19.176], [4.321, 7.954, 19.453], [1.969, 6.311, 22.718], [5.746, 9.81, 21.333], [1.968, 2.812, 22.726], [8.507, 4.563, 23.095], [1.368, 3.052, 17.601], [0.815, 1.061, 23.15], [1.788, 6.577, 15.074], [4.168, 3.608, 15.374], [4.504, 1.0, 19.534], [6.575, 5.366, 16.605], [8.506, 1.061, 23.096], [9.761, 9.891, 17.242], [1.844, 4.442, 19.431], [8.428, 5.09, 15.894], [6.064, 1.061, 23.147], [6.793, 2.452, 17.848], [3.257, 1.064, 23.095], [0.818, 4.565, 23.153], [9.884, 8.064, 21.619], [8.378, 3.18, 18.986], [0.178, 7.723, 17.581], [9.883, 4.561, 21.627], [9.61, 8.173, 19.33], [8.474, 6.314, 21.135], [8.511, 8.065, 23.088], [3.226, 6.309, 21.135], [1.968, 9.816, 22.716], [3.224, 2.816, 21.141], [4.631, 4.558, 21.626], [9.01, 6.829, 17.005], [5.748, 6.307, 21.336], [3.411, 5.458, 15.304], [3.924, 5.742, 17.26], [0.382, 8.954, 15.17], [6.529, 9.503, 13.602], [9.491, 8.366, 13.385], [4.971, 9.143, 14.648], [3.974, 2.465, 17.531], [8.086, 10.202, 14.125], [9.264, 1.734, 13.89], [1.003, 5.85, 17.681], [2.506, 8.723, 13.846], [2.818, 6.122, 10.621], [4.1, 5.621, 11.873], [9.498, 3.957, 17.257], [5.7, 2.416, 14.017], [7.689, 4.541, 12.119], [7.258, 6.933, 18.876], [0.746, 9.817, 12.461], [7.825, 3.665, 14.614], [0.83, 1.843, 12.14]]}, "run_times": ["melt and quench of 2 cells with the learned potential PET-MAD, 64 runs (161 atoms): 2,079 to 7,228 s each on 4 vCPUs (AMD EPYC, Intel Xeon).", "r²SCAN relaxation, 128 runs (161 atoms): 100 to 903 s each on 16 vCPUs (AMD EPYC, Intel Xeon).", "HSE06 single point, 4 runs (161 atoms): 386 to 603 s each on 16 vCPUs (AMD EPYC)."]}